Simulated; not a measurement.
{"formula": "Ca10Ge16B6O51", "space_group": "Pba2", "property": "a calculation that gave no result", "of": "the gap in a hybrid made for molecules, with unscreened exchange at long range", "method": {"name": "a long-range corrected hybrid, starting from the crystal as relaxed in r²SCAN", "program": "The DFT code for the ground state", "settings": {"hybrid": "LC-wPBE"}, "in_general": "CAM-B3LYP (Yanai et al., 2004) and LC-ωPBE (Vydrov and Scuseria, 2006) lack a crystal's screening. Spin–orbit coupling and zero-point motion are left out. Allowing for those, in our tests CAM-B3LYP's gaps were 1 to 3 eV too wide in semiconductors and main-group oxides, and LC-ωPBE's 4 to 5, reaching 5 and 7 with partly filled d shells. CAM-B3LYP was within about 1 eV in alkali halides and alkaline-earth fluorides. The DFT code gives the levels and the moments. Our own scripts find the band edges, taking levels between the k-mesh's points from a like hybrid of shorter range."}, "notes": ["Its times may leave out other runs that it had begun."], "structure": {"cell": {"a": 15.12, "b": 26.385, "c": 4.721}, "sites": [["Ca", "4c", 0.0071, 0.0991, 0], ["Ca", "4c", 0.1159, 0.7957, 0.0122], ["Ca", "4c", 0.1384, 0.6462, 0.9993], ["Ca", "4c", 0.1466, 0.2234, 0.0136], ["Ca", "4c", 0.2451, 0.9244, 0.0307], ["Ge", "4c", 0.0091, 0.7155, 0.5129], ["Ge", "4c", 0.0412, 0.4224, 0.5204], ["Ge", "4c", 0.0808, 0.3461, 0.0206], ["Ge", "4c", 0.1073, 0.9941, 0.5119], ["Ge", "4c", 0.1468, 0.5252, 0.5167], ["Ge", "4c", 0.1887, 0.1296, 0.5192], ["Ge", "4c", 0.2154, 0.0493, 0.019], ["Ge", "4c", 0.215, 0.3231, 0.5248], ["B", "4c", 0.0197, 0.1781, 0.4808], ["B", "4c", 0.1236, 0.8811, 0.4903], ["B", "4c", 0.2006, 0.7228, 0.5509], ["O", "2a", 0, 0, 0.6757], ["O", "4c", 0.0022, 0.3822, 0.7898], ["O", "4c", 0.0058, 0.2283, 0.3249], ["O", "4c", 0.0173, 0.6681, 0.2546], ["O", "4c", 0.0251, 0.1812, 0.7741], ["O", "4c", 0.0499, 0.854, 0.3614], ["O", "4c", 0.0566, 0.5559, 0.3547], ["O", "4c", 0.0677, 0.2888, 0.7874], ["O", "4c", 0.103, 0.1583, 0.3313], ["O", "4c", 0.1065, 0.4699, 0.6842], ["O", "4c", 0.1114, 0.4008, 0.2497], ["O", "4c", 0.1109, 0.7183, 0.6966], ["O", "4c", 0.1117, 0.0411, 0.2482], ["O", "4c", 0.1162, 0.9348, 0.3444], ["O", "4c", 0.1289, 0.8821, 0.7835], ["O", "4c", 0.1449, 0.0914, 0.7883], ["O", "4c", 0.1471, 0.3015, 0.2518], ["O", "4c", 0.1767, 0.3638, 0.7899], ["O", "4c", 0.1845, 0.9938, 0.7897], ["O", "4c", 0.187, 0.5652, 0.7856], ["O", "4c", 0.2006, 0.7225, 0.2592], ["O", "4c", 0.2034, 0.8575, 0.3413], ["O", "4c", 0.2208, 0.5045, 0.2513], ["O", "4c", 0.239, 0.7698, 0.6969], ["O", "4c", 0.2455, 0.6034, 0.2514], ["O", "4c", 0.2477, 0.1783, 0.6942]], "relaxed_in": "r²SCAN", "starting_structure": "a measured one from the Crystallography Open Database"}, "notes_on_the_results": {"notes": ["For this cell, the quick way to the hybrid's levels needs more memory than its run had here, and the other way might outlast the hours that it's given."]}, "run_times": {"this_calculation": ["The DFT code, check of an input that wasn't run, unfinished: 13 s on 32 vCPUs (AMD EPYC)."]}}